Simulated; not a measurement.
{"formula": "Nb2OsPtSn2", "space_group": "I-42d", "property": "orbital make-up of the electronic states", "method": {"name": "r²SCAN, with Löwdin's projections of the states", "program": "our DFT code", "known_error": "In our tests on 61 crystals, our DFT code and VASP agreed within 0.05 eV on a centre and 1 point on a share nine times in ten, but another choice of orbitals often changes a share by 10 to 60% of itself, and typically moves a centre by 0.1 eV, or by 0.3 for an early metal's d and 0.7 for a metal's p."}, "notes": ["Our DFT code projects the states on free atoms' orbitals, made orthogonal by Löwdin's method, and our own script averages over energy, so counts and shares are approximate.", "A shell's centre is the mean energy of the middle 80% of its filled states, over all its element's atoms, and its marks are the means around their 10% and 90% points. Its count includes its share of the bonds, so a formally empty shell has one too.", "Energies are from the valence-band top, and states are counted down to −12 eV, or −17 for Nb 4d, Sn 5s and Sn 5p. A shell may have gaps between its marks, so its centre is a mean and needn't be a level. Weight in a distant band can pull a mark far out, and the centre too.", "The shares of the highest filled and the lowest empty state are means over any states that are degenerate with them. Those within 0.3 eV can differ, since a flatter band nearby can outweigh that state.", "The rest of the states lies in shells that aren't named, such as most elements' outer s, or in no orbital, as between the atoms. Most metals' empty p shells aren't projected on, so their neighbours' counts and shares take in part of that weight.", "These states are calculated without spin–orbit coupling, which would split Os 5d, Pt 5d and Sn 5p.", "The remaining notes are on the crystal's structure and ground state.", "In an intermetallic compound, boride, carbide or silicide of a transition metal, the gap in r²SCAN can be too wide as well as too narrow."], "values": {"filled_shells": {"Nb 4d": {"electrons_per_atom": 4.1, "centre_eV": -2.14, "lower_mark_eV": -5.3, "upper_mark_eV": -0.5}, "Os 5d": {"electrons_per_atom": 7.1, "centre_eV": -2.39, "lower_mark_eV": -4.2, "upper_mark_eV": -0.8}, "Pt 5d": {"electrons_per_atom": 8.8, "centre_eV": -4.17, "lower_mark_eV": -5.3, "upper_mark_eV": -2.5}, "Sn 5s": {"electrons_per_atom": 1.3, "centre_eV": -7.88, "lower_mark_eV": -9.2, "upper_mark_eV": -3.1}, "Sn 5p": {"electrons_per_atom": 2.9, "centre_eV": -2.98, "lower_mark_eV": -5.4, "upper_mark_eV": -0.6}}, "shares_within_0.3_eV_of_the_valence_band_top_percent": {"Nb 4d": 38, "Os 5d": 33, "Sn 5p": 17, "Pt 5d": 3, "Sn 5s": 1, "the rest": 8}, "shares_within_0.3_eV_of_the_conduction_band_bottom_percent": {"Nb 4d": 90, "Sn 5p": 5, "Pt 5d": 2, "Os 5d": 1, "the rest": 2}, "shares_of_the_highest_filled_state_percent": {"Os 5d": 40, "Nb 4d": 32, "Sn 5p": 13, "Pt 5d": 4, "Sn 5s": 1, "the rest": 10}, "shares_of_the_lowest_empty_state_percent": {"Nb 4d": 99, "the rest": 1}}, "structure": {"cell": {"a": 6.234, "c": 12.439}, "sites": [["Nb", "8d", 0.2405, 0.25, 0.125], ["Os", "4a", 0, 0, 0], ["Pt", "4b", 0, 0, 0.5], ["Sn", "8d", 0.7499, 0.25, 0.125]], "relaxed_in": "r²SCAN", "starting_structure": "a calculated one from the Open Quantum Materials Database"}, "ground_state": {"method": "r²SCAN", "program": "our DFT code", "energy_above_hull_meV_per_atom": 0, "magnetic_order": "none"}, "run_times": {"this_property": ["Our DFT code, r²SCAN single point with density of states (12 atoms, 6×6×6 k-mesh, 10×10×10 k-mesh for the density of states): 31 s on 16 vCPUs (AMD EPYC)."]}}